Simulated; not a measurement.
{"formula": "Sb2Te3", "space_group": "R-3m", "property": "the electronic and static permittivities, Born charges and optical vibrations at Γ", "method": {"name": "the dielectric response, starting from the crystal as relaxed in PBE0", "program": "our DFT code", "as_run": ["Our DFT code calculated the response to a field and the vibrations at Γ by perturbation theory in PBE0, for the relaxed crystal. The force constants come from a coarser k-mesh than usual, and are corrected by the change that r²SCAN shows between the two."], "in_general": "Perturbation theory gives the electronic permittivity and, except in most magnets, the Born charges. Where it can't take the ground state's functional, another stands in. Harmonic vibrations give the ions' part. Against measurements, r²SCAN's electronic permittivity was typically 5% off (HSE06's 2%), at worst 31% high or 66% low, and the top frequency 3%. Across 120 crystals, r²SCAN's static permittivity was typically 4% off below 20, and 21% above. Our DFT code gives the electrons' response and force constants. A repeat uses VASP. Our own scripts take slopes where runs give only forces or Berry phases, impose symmetry and sum rules, find the modes, and apply Gonze and Lee's formulas."}, "notes": ["Our DFT code calculated the response to a field and the vibrations at Γ by perturbation theory in PBE0, for the relaxed crystal. The force constants come from a coarser k-mesh than usual, and are corrected by the change that r²SCAN shows between the two."], "caution": "Some of these results are doubtful; see the notes after them.", "structure": {"cell": {"a": 4.268, "c": 32.464}, "sites": [["Sb", "6c", 0, 0, 0.3944], ["Te", "3a", 0, 0, 0], ["Te", "6c", 0, 0, 0.2206]], "relaxed_in": "PBE0", "starting_structure": "a measured one from the Crystallography Open Database"}, "values": {"electronic_permittivity": null, "static_permittivity": null, "refractive_index": null, "birefringence": null, "lowest_optical_vibration_at_Γ_in_cm⁻¹": null, "highest_vibration_at_Γ_without_the_longitudinal_shift_in_cm⁻¹": null, "highest_vibration_at_Γ_with_the_longitudinal_shift_in_cm⁻¹": null}, "notes_on_the_results": {"notes": ["This tool's values are printed only as calculated, and are too unsure to count as results. The response to a field didn't converge with the k-points of our usual mesh, nor with those of a finer one.", "Electronic permittivity ε∞, with the ions held: 28.88 in the plane of a and b and 11.51 along c, with a mean of 23.09. Well below the gap and above the vibrations, the mean gives a refractive index of 4.805, and the birefringence is 1.981, with the lower index for a field along c.", "Born charges in e, as means over directions: Sb +6.84 (principal values +2.14, +9.19 and +9.19), Te1 −5.55 (principal values −6.89, −6.89 and −2.85), Te2 −4.07 (principal values −5.75, −5.75 and −0.71).", "Static permittivity, with the ions free and the cell held: 321 in the plane of a and b and 13.4 along c, with a mean of 218. Of the 195 that the ions add to the mean, 194 comes from the vibration at 47 cm⁻¹ (kinetic energy 60% Sb and 40% Te). The polar vibrations' mean frequency, weighted by what each adds and taken over inverse squares, is 47 cm⁻¹.", "Optical vibrations at Γ, without the longitudinal shift, in cm⁻¹: 46 (×2), 47* (×2), 66, 107* (×2), 115 (×2), 116*, 167*, 180. Those marked * are infrared-active. The lowest one's kinetic energy is 58% Sb and 42% Te, and the highest one's 64% Sb and 36% Te. With the field that a long polar wave brings, the polar vibrations reach 176 cm⁻¹ at most, so the highest frequency is still the 180 of one that isn't polar."], "on_the_method": {"caveats": ["This tool's values are printed only as calculated, and are too unsure to count as results."]}}, "run_times": {"this_calculation": ["Our DFT code, PBE0 DFPT Γ-point phonons with their ground state (5 atoms, 121 k-points): 24 min on 32 vCPUs (Intel Xeon).", "Our DFT code, r²SCAN DFPT Γ-point phonons with their ground state, 2 runs (5 atoms): 3.6 min (121 k-points) and 10 min (338 k-points) on 16 vCPUs (Intel Xeon).", "Our DFT code, PBE0 single point (5 atoms, 50 k-points): 74 s on 16 vCPUs (Intel Xeon).", "Our DFT code, PBE0 DFPT permittivity and Born charges with their ground state (5 atoms, 50 k-points): 3.0 min on 16 vCPUs (Intel Xeon).", "Our DFT code, PBE0 DFPT permittivity and Born charges with their ground state (5 atoms, 256 k-points): 11 min on 32 vCPUs (AMD EPYC).", "Our DFT code, r²SCAN DFPT permittivity and Born charges with their ground state (5 atoms, 50 k-points): 66 s on 4 vCPUs (Intel Xeon).", "Our DFT code, r²SCAN DFPT permittivity and Born charges with their ground state, 2 runs (5 atoms): 2.8 min (256 k-points) and 24 min (338 k-points, 2,704-point k-mesh for the field's response in a reduced basis, 9,464-point k-mesh for the sum of the electric susceptibility) on 16 vCPUs (Intel Xeon).", "Together these used 31 vCPU-hours."]}}